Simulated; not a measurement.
{"formula": "Cu2NiGeS4", "space_group": "C2", "property": "refractive index and optical absorption", "method": {"name": "r²SCAN by independent particles, moved to HSE06's gap, without excitons, local fields, phonons or spin–orbit coupling", "program": "dft", "known_error": "We have no test on magnets, and in our tests on 54 other crystals with direct gaps over 1.2 eV, it missed the refractive index measured below the gap by 3% on average."}, "notes": ["HSE06 can open a false gap in a magnetic chalcogenide, pnictide or intermetallic compound of V, Cr, Fe, Co or Ni that is really a metal, or make a real gap far too wide: in one of our tests three times the measured one.", "The onsets share the error of HSE06's gap. In our tests on 44 magnetic insulators of 3d metals, HSE06 missed the measured gap, mostly an edge of absorption, by 0.7 eV on average, and was usually too wide.", "The remaining notes are on the crystal's structure and ground state.", "r²SCAN can choose the wrong magnetic order, or give one to a crystal that really has none."], "caution": "Some of these results are doubtful; see the notes after them.", "values": {"refractive_index_at_long_wavelengths": 3.41, "electronic_permittivity": 11.6, "refractive_index_at_589_nm": 2.85, "refractive_index_at_589_nm_by_polarisation": {"along b": 2.94, "at 14° from c": 2.78, "at 41° from a": 2.86}, "birefringence_at_long_wavelengths": 0.07, "birefringence_at_589_nm": 0.152, "abbe_number": null, "onset_of_direct_absorption_at_1_per_μm_eV": 1.44, "onset_above_band_gap_eV": 0.25, "onset_of_direct_absorption_at_10_per_μm_eV": 1.58, "direct_absorption_at_589_nm_per_μm": 51, "efficiency_of_an_ideal_solar_cell_0.5_μm_thick_by_direct_absorption_percent": 25.4}, "structure": {"cell": {"a": 11.593, "b": 5.265, "c": 10.536, "beta": 116.92}, "sites": [["Cu", "4c", 0.2487, 0, 0.1266], ["Cu", "4c", 0.2489, 0.501, 0.3763], ["Ni", "4c", 0.016, 0.001, 0.7584], ["Ge", "2a", 0, 0.5166, 0], ["Ge", "2b", 0, 0.4857, 0.5], ["S", "4c", 0.1217, 0.2399, 0.432], ["S", "4c", 0.1223, 0.7582, 0.1914], ["S", "4c", 0.125, 0.7411, 0.6817], ["S", "4c", 0.1264, 0.2641, 0.9435]], "relaxed_in": "r²SCAN", "starting_structure": "a calculated one from the Alexandria database"}, "ground_state": {"method": "r²SCAN", "program": "dft", "energy_above_hull_meV_per_atom": 10, "magnetic_order": "antiferromagnetic"}, "notes_on_the_results": {"notes": ["Every transition is moved up by 1.12 eV, which makes the least direct gap 1.44 eV, as in HSE06. The band gap in HSE06 is 1.19 eV, and without phonons nothing is absorbed between the two.", "The transition across r²SCAN's least direct gap is weak: its Kane energy 2|p|²/m is 0.11 eV, as a mean over polarisations. No transition at that point up to 3.0 eV higher has a mean Kane energy of 1 eV.", "The polarisations' onsets lie close together: their spread, from where one reaches 1 per μm to where all do, is 0.05 eV.", "Up to 8 eV, the mean ε₂, smoothed by 0.1 eV, has peaks of 20 at 1.7 eV and 9.0 at 5.7 eV.", "Light of 589 nm lies above the direct gap, so the index there is the real part of a complex one, which we haven't tested and which can change fast with the wavelength. The mean index doesn't rise from 656 nm to 486, where it is 3.58 and 2.05, so it has no Abbe number.", "Sunlight (AM1.5G) offers 40.3 mA/cm² above the band gap of 1.19 eV, of which a film 500 nm thick on a mirror, with no reflection at its front, absorbs 30.9 by direct transitions. With only the radiative loss of a perfect absorber with that gap, a film's efficiency would be 25.4%. That is as uncertain as the absorption near the edge.", "The shift exceeds the gap that it corrects, so the strength of the absorption near the edge is uncertain. Where that absorption is strong, the index is uncertain too, even at long wavelengths. In a magnet one shift for all transitions is crude, and those within an ion's own shell, which colour many such crystals, are missing.", "The remaining notes are on the crystal's structure and ground state.", "The crystal's relaxation began in space group I-42m with 8 atoms in the primitive cell, and didn't keep that symmetry.", "Calculated moments can open a gap as narrow as this crystal's in one that is really a metal, as r²SCAN's do in TaSe₂, though a real gap may also be wider."]}, "run_times": {"this_property": ["HSE06 single point with band energies (32 atoms, 15 k-points, bands at 12 k-points, spin-polarised): 2.4 min on 32 vCPUs (AMD EPYC).", "r²SCAN single point with independent-particle optics (32 atoms, 256 k-points, 64-point k-mesh for the optics, 322 bands, k·p interpolation between the k-points, spin-polarised): 6.3 min on 16 vCPUs (AMD EPYC).", "r²SCAN single point with independent-particle optics (32 atoms, 256 k-points, 1 k-point for the optics, 58 empty bands, spin-polarised): 7.0 min on 16 vCPUs (AMD EPYC).", "Together these used 4.8 vCPU-hours."]}}